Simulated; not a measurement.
{"formula": "MgTi2O5", "space_group": "Cmcm", "property": "shifts of the vibrations at Γ with pressure", "method": {"name": "harmonic modes at Γ, from force constants by perturbation theory in r²SCAN, in cells with 2% less and more volume, with the shape and atoms relaxed", "program": "The DFT code, with our own scripts for the modes and their slopes", "known_error": "In our tests on 14 insulators without moments, half of 62 measured slopes, all under 10 cm⁻¹ per GPa, were met within 0.4, and nine in ten within 1.1."}, "notes": ["A Grüneisen parameter is −d ln ν/d ln V, and a slope is that times the frequency over the bulk modulus, both at zero pressure and 0 K.", "In our tests, two codes' Grüneisen parameters differed by up to 0.15 for lines above 170 cm⁻¹, and mostly by up to 0.4 for those from 90 to 150, and none under 90 was compared. For a line near 90 cm⁻¹ that pressure softens fast, they were −5.9 and −4.4.", "Polar modes are taken at their transverse frequencies.", "The remaining notes are on the crystal's structure and ground state.", "In a wide-gap oxide of Ti, V, Nb, Ta, Mo or W, the gap in r²SCAN is typically 0 to 15% below the measured edge of absorption, by our tests."], "structure": {"cell": {"a": 3.728, "b": 9.724, "c": 10.015}, "sites": [["Mg", "4c", 0, 0.196, 0.25], ["Ti", "8f", 0, 0.1328, 0.5672], ["O", "4c", 0, 0.7833, 0.25], ["O", "8f", 0, 0.0465, 0.113], ["O", "8f", 0, 0.3137, 0.0623]], "relaxed_in": "r²SCAN", "starting_structure": "a calculated one from the Materials Project"}, "values": {"highest_mode_slope_cm-1_per_GPa": 5.2, "highest_mode_gruneisen_parameter": 1.15, "least_gruneisen_parameter_of_modes_from_50_cm-1": -1.31, "modes": [{"frequency_cm-1": 155, "symmetry": "B2g", "allowed_in": "Raman", "gruneisen_parameter": -0.2, "slope_cm-1_per_GPa": -0.2, "kinetic_energy_and_motion": "O 68%, Ti 32%"}, {"frequency_cm-1": 200, "symmetry": "B1g", "allowed_in": "Raman", "gruneisen_parameter": -1.31, "slope_cm-1_per_GPa": -1.5, "kinetic_energy_and_motion": "O 78%"}, {"frequency_cm-1": 206, "symmetry": "Ag", "allowed_in": "Raman", "gruneisen_parameter": 1.76, "slope_cm-1_per_GPa": 2.1, "kinetic_energy_and_motion": "Mg 41%, O 34%, Ti 25%"}, {"frequency_cm-1": 270, "symmetry": "Ag", "allowed_in": "Raman", "gruneisen_parameter": 1.77, "slope_cm-1_per_GPa": 2.7, "kinetic_energy_and_motion": "Ti 87%"}, {"frequency_cm-1": 331, "symmetry": "Ag", "allowed_in": "Raman", "gruneisen_parameter": 1.79, "slope_cm-1_per_GPa": 3.4, "kinetic_energy_and_motion": "O 84%"}, {"frequency_cm-1": 374, "symmetry": "Ag", "allowed_in": "Raman", "gruneisen_parameter": 1.44, "slope_cm-1_per_GPa": 3.1, "kinetic_energy_and_motion": "O 75%, Mg 20%"}, {"frequency_cm-1": 431, "symmetry": "Ag", "allowed_in": "Raman", "gruneisen_parameter": 1.26, "slope_cm-1_per_GPa": 3.1, "kinetic_energy_and_motion": "O 68%, Mg 17%"}, {"frequency_cm-1": 493, "symmetry": "Ag", "allowed_in": "Raman", "gruneisen_parameter": 1.1, "slope_cm-1_per_GPa": 3.1, "kinetic_energy_and_motion": "O 99%; stretches Ti–O"}, {"frequency_cm-1": 528, "symmetry": "Ag", "allowed_in": "Raman", "gruneisen_parameter": 0.73, "slope_cm-1_per_GPa": 2.2, "kinetic_energy_and_motion": "Ti 57%, O 36%"}, {"frequency_cm-1": 790, "symmetry": "Ag", "allowed_in": "Raman", "gruneisen_parameter": 1.15, "slope_cm-1_per_GPa": 5.2, "kinetic_energy_and_motion": "O 90%; stretches Ti–O"}], "other_modes_as_cm-1_and_gruneisen_parameter": [[120, 0.6], [124, 1.9], [155, 1.6], [204, 0.11], [205, 2.03], [214, 1.5], [242, 4.02], [253, 1.36], [255, 1.22], [274, 2.14], [283, -0.7], [285, 1.31], [293, -0.62], [295, 1.94], [300, 2.45], [335, 1.88], [374, 2.31], [381, 1.49], [397, 1.66], [421, 3.28], [448, 1.0], [462, 1.07], [463, 3.03], [466, 1.25]], "bulk_modulus_GPa": 176, "percent_change_of_axes_for_1_percent_of_volume": {"a": 0.22, "b": 0.33, "c": 0.45}}, "measured": ["The measured highest Raman-active phonon that isn't an LO mode is 784 cm⁻¹, at room temperature, by Raman spectroscopy, on a powder (He et al., 2016).", "A measured frequency includes anharmonicity, which a harmonic one leaves out, and a mode that the measurement doesn't see can lie higher.", "Measured: bulk modulus 165 GPa (karrooite, pseudobrookite type, ordered cations, isothermal, K' fixed at 4, high-pressure X-ray diffraction).", "Measured: bulk modulus 165 GPa (karrooite (pseudobrookite type), ordered cations, K' fixed at 4, high-pressure X-ray diffraction).", "Measured: bulk modulus 158 GPa (karrooite (pseudobrookite type), disordered cations, K' fixed at 4, high-pressure X-ray diffraction)."], "ground_state": {"method": "r²SCAN", "program": "dft", "energy_above_hull_meV_per_atom": 0, "magnetic_order": "none"}, "notes_on_the_results": {"notes": ["11 more frequencies, from 485 to 780 cm⁻¹, aren't listed.", "A separate calculation of its harmonic spectrum, by frozen waves, found no imaginary mode at its own wavevectors."]}, "run_times": {"this_property": ["r²SCAN relaxation in a fixed cell, 6 runs (16 atoms, 240 k-points): from 15 s (2 steps) to 66 s (6 steps) on 16 vCPUs (Intel Xeon), summing to 3.5 min.", "r²SCAN DFPT Γ-point phonons with their ground state, 3 runs (16 atoms, 48 k-points): 2.1 to 2.9 min each on 16 vCPUs, summing to 7.5 min.", "Together these used 2.9 vCPU-hours."]}}